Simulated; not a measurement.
{"formula": "Sn2P2S6", "space_group": "Pc", "property": "relaxed structure and ground state", "method": {"name": "PBE0", "program": "dft", "in_general": "The crystal is relaxed with density functional theory in a plane-wave PAW code, using PBE0, a hybrid functional with a quarter of exact exchange, with spin. DFT starts from a learned potential's guess (PET-MAD or PET-OMat) where that lies near the starting structure, and from the starting structure too where the guess goes far. A few collinear magnetic orders are tried wherever a moment survives, and the relaxation keeps the starting symmetry unless such an order lowers it. All this is at 0 K, for perfectly ordered crystals, without zero-point energy, spin–orbit coupling, a Hubbard U or long-range dispersion forces. Here r²SCAN relaxes each crystal first and searches its magnetic orders. PBE0 then relaxes it again on a coarser k-mesh, and its energy is corrected to the usual mesh by the change that r²SCAN shows between the two. In HSE06, where we tested it, that leaves an error of about 2 meV per atom in an insulator, and up to 20 in a metal. Where both functionals give a crystal no moments and a gap of over 0.15 eV, and r²SCAN shows that the coarser mesh displaces its structure, that is corrected in the same way.", "caveats": ["Here k is in the reciprocal axes of the conventional cell. PBE0 is meant for wide gaps. In our tests, those that it put under 5 eV were 0.5 eV too wide on average, though ZnO's and AgCl's were a little too narrow."]}, "notes": ["Its formula, as written here, counts as 2 formula units."], "structure": {"cell": {"a": 6.599, "b": 7.694, "c": 12.071, "beta": 124.16}, "sites": [["Sn", "2a", 0, 0.1006, 0], ["Sn", "2a", 0.4629, 0.3544, 0.522], ["P", "2a", 0.0884, 0.3572, 0.6416], ["P", "2a", 0.3351, 0.1418, 0.7694], ["S", "2a", 0.1066, 0.0519, 0.2454], ["S", "2a", 0.3197, 0.4594, 0.1529], ["S", "2a", 0.5004, 0.0705, 0.6757], ["S", "2a", 0.5599, 0.2243, 0.9583], ["S", "2a", 0.8695, 0.2478, 0.4585], ["S", "2a", 0.9109, 0.4467, 0.7225]], "relaxed_in": "PBE0", "starting_structure": "a measured one from the Crystallography Open Database", "before_relaxation": {"space_group": "Pc", "cell": {"a": 6.513, "b": 7.488, "c": 11.31, "beta": 124}, "sites": [["Sn", "2a", 0, 0.1144, 0], ["Sn", "2a", 0.4363, 0.3755, 0.5009], ["P", "2a", 0.0682, 0.3608, 0.6566], ["P", "2a", 0.322, 0.1447, 0.7904], ["S", "2a", 0.0979, 0.052, 0.278], ["S", "2a", 0.2975, 0.4483, 0.1672], ["S", "2a", 0.4813, 0.0633, 0.6877], ["S", "2a", 0.5606, 0.2437, 0.9879], ["S", "2a", 0.8361, 0.2511, 0.4628], ["S", "2a", 0.8992, 0.4462, 0.7518]]}}, "values": {"volume_Å3_per_atom": 25.36, "density_g_per_cm3": 3.22, "formation_energy_eV_per_atom": -0.39, "band_gap_eV": 3.59, "least_direct_gap_eV": 3.66, "magnetic_order": "none"}, "measured": ["Measured at an unlisted temperature: a = 6.513 Å, b = 7.488 Å, c = 11.310 Å and β = 124.00° (Zeitschrift für Naturforschung B 29, 312, 1974; COD 7222638). The relaxed volume is 10.9% larger. In the measured cell, the relaxed fractional coordinates put the farthest atom 0.39 Å from its measured place."], "notes_on_the_results": {"notes": ["Relaxed Sn₂P₂S₆ (its formula unit is taken as SnPS₃): space group Pc, 20 atoms in the primitive cell, 25.36 Å³ per atom, 3.22 g/cm³", "Neighbours: Sn1 has 6 S at 2.66 to 3.43 Å [1 more S at 3.71 Å]. Sn2 has 4 S (3 at 2.66 to 2.79 and 1 at 3.28 Å) [SnS₄, all to one side, with angles of 69 to 152°; 1 more S at 3.47 Å]. P1 and P2 have 3 S at 2.00 to 2.04 Å and 1 P at 2.23 Å. S1, S4 and S6 have 1 P at 2.00 to 2.02 Å and 1 Sn at 2.66 to 2.82 Å (P–S–Sn 88 to 97°). S2 and S5 have 1 P at 2.02 to 2.03 Å and 2 Sn (1 at 2.67 to 2.77 and 1 at 3.28 to 3.33 Å). S3 has 1 P at 2.04 Å and 2 Sn at 2.79 and 3.04 Å. The shortest Sn–P distance is 3.30 Å.", "The strongest bonds, judged by their lengths, form layers, and the shortest contact between those is Sn–S at 3.33 Å.", "DFT ends in this structure both from the starting structure and from a learned potential's guess. Those two relaxations were in r²SCAN, from whose result PBE0 went on.", "Formation energy: −0.390 eV per atom, from grey Sn (space group Fd-3m), black P (space group Cmce; measured enthalpies usually start from red P or else from white P, which lies higher) and orthorhombic S₈ (space group Fddd).", "Magnetism: no moments.", "r²SCAN had relaxed the crystal to 24.68 Å³ per atom.", "Band gap (PBE0): 3.59 eV, indirect, from a point near k = (0.17, 0.29, −0.22) to a point near k = (0.5, 0.21, −1). The least direct gap is 3.66 eV, at the zone-boundary point k = (0.5, 0, −1). On this structure r²SCAN's gap is 2.48 eV, and its least direct gap is 2.53 eV. Here k is in the reciprocal axes of the conventional cell. PBE0 is meant for wide gaps. In our tests, those that it put under 5 eV were 0.5 eV too wide on average, though ZnO's and AgCl's were a little too narrow."]}, "run_times": {"this_calculation": ["r²SCAN single point, 3 runs (20 atoms): from 12 s (12 k-points) to 38 s (24 k-points, spin-polarised) on 4 vCPUs, summing to 82 s.", "r²SCAN single point (20 atoms, 72 k-points): 13 s on 16 vCPUs (AMD EPYC).", "r²SCAN relaxation, 3 runs (20 atoms): from 14 s (72 k-points, 2 steps) to 17 s (24 k-points, 9 steps) on 16 vCPUs (AMD EPYC), summing to 46 s.", "PBE0 relaxation (20 atoms, 12 k-points, 9 steps): 85 s on 16 vCPUs (AMD EPYC).", "r²SCAN single point with band energies, 3 runs (20 atoms, 24 k-points): from 11 s (bands at 41 k-points) to 37 s (bands at 75 k-points) on 16 vCPUs, summing to 66 s.", "PBE0 single point with band energies (20 atoms, 24 k-points, bands at 6 k-points): 65 s on 32 vCPUs (Intel Xeon).", "Together these used 96 vCPU-minutes."]}}